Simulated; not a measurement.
{"formula": "Li3US4", "space_group": "P2/c", "property": "refractive index and optical absorption", "method": {"name": "r²SCAN by independent particles, moved to HSE06's gap, without excitons, local fields, phonons or spin–orbit coupling", "program": "dft", "known_error": "We have no test on magnets, and in our tests on 54 other crystals with direct gaps over 1.2 eV, it missed the refractive index measured below the gap by 3% on average."}, "notes": ["In a magnet one shift for all transitions is crude, and those within an ion's own shell, which colour many such crystals, are missing. With uranium, spin–orbit coupling could lower the edge by anything from almost nothing to about 1.2 eV, and no value from this spectrum is corrected for that. If p, d or f levels of uranium form a band edge, spin–orbit coupling mixes them, which can brighten a weak or forbidden transition, though not one that parity forbids, and can shrink the spread between polarisations. r²SCAN misplaces the f levels of uranium, so the transitions from or to them are unreliable.", "Spin–orbit coupling, which is left out, splits a partly filled f shell, and may change the gap and this spectrum markedly.", "The onsets share the error of HSE06's gap. We have no test on such magnets, and in our tests on four magnetic dioxides of actinides HSE06 missed the measured gap by 0.3 eV on average.", "The remaining notes are on the crystal's structure and ground state.", "A partly filled 5f shell has several states in r²SCAN, and a calculation can end in one that is up to 0.1 eV per atom above the lowest, with another gap and another ranking of the magnetic orders.", "The ground state's moments on uranium are the spins alone, without the orbital moments that spin–orbit coupling brings. The real moments on uranium, and their order, may be quite different, or they may vanish.", "r²SCAN puts the filled 5f levels of uranium too high and the empty ones too low, so the real gap may be much wider than r²SCAN's.", "With spin–orbit coupling a gap in r²SCAN is usually too narrow, so it needn't be nearer the real one than the gap without.", "r²SCAN can choose the wrong magnetic order, or give one to a crystal that really has none."], "structure": {"cell": {"a": 6.484, "b": 7.569, "c": 6.649, "beta": 110.38}, "sites": [["Li", "2e", 0, 0.1029, 0.25], ["Li", "2e", 0, 0.6433, 0.25], ["Li", "2f", 0.5, 0.884, 0.25], ["U", "2f", 0.5, 0.356, 0.25], ["S", "4g", 0.2472, 0.1267, 0.0106], ["S", "4g", 0.261, 0.3866, 0.4995]], "relaxed_in": "r²SCAN", "starting_structure": "a guess, made by putting other elements into another crystal's structure, and relaxing or resizing it with learned potentials"}, "values": {"refractive_index_at_long_wavelengths": 2.42, "electronic_permittivity": 5.85, "refractive_index_at_589_nm": 2.61, "refractive_index_at_589_nm_by_polarisation": {"at 5° from a": 2.51, "along b": 2.64, "nearly perpendicular to the ab plane": 2.68}, "birefringence_at_long_wavelengths": 0.126, "birefringence_at_589_nm": 0.166, "abbe_number": null, "onset_of_direct_absorption_at_1_per_μm_eV": 2.74, "onset_above_band_gap_eV": 0.39, "onset_of_direct_absorption_at_10_per_μm_eV": 3.12, "direct_absorption_at_589_nm_per_μm": 0, "efficiency_of_an_ideal_solar_cell_0.5_μm_thick_by_direct_absorption_percent": 8.6}, "ground_state": {"method": "r²SCAN", "program": "dft", "energy_above_hull_meV_per_atom": 0, "magnetic_order": "antiferromagnetic"}, "notes_on_the_results": {"notes": ["Every transition is moved up by 1.18 eV, which makes the least direct gap 2.38 eV, as in HSE06. The band gap in HSE06 is 2.35 eV, and without phonons nothing is absorbed between the two.", "The transition across r²SCAN's least direct gap is forbidden or nearly so: its Kane energy 2|p|²/m is under 0.01 eV. The first transition at that point whose mean Kane energy is 1 eV or more lies 2.55 eV higher.", "Direct absorption that is under 1 per μm, but can still matter in a thick piece, begins at the least direct gap of 2.38 eV.", "Some polarisation reaches 1 per μm at 2.61 eV, and at 2.89 eV all of them do, a spread of 0.27 eV. The first polarisation lies at 24° from c and the last at 28° from c, 4° apart. In between, the strongest absorption falls back to 0.55 per μm, at 2.72 eV.", "Up to 9 eV, the mean ε₂, smoothed by 0.1 eV, has peaks of 6.0 at 3.7 eV and 5.2 at 6.4 eV.", "The mean index rises by 0.2158 from 656 to 486 nm, for an Abbe number of 7.5, which doesn't count, since the crystal absorbs at or near those wavelengths.", "Sunlight (AM1.5G) offers 8.1 mA/cm² above the band gap of 2.35 eV, of which a film 500 nm thick on a mirror, with no reflection at its front, absorbs 4.6. With only the radiative loss of a perfect absorber with that gap, a film's efficiency would be 8.6%."]}, "run_times": {"this_property": ["HSE06 single point with band energies, 2 runs (32 atoms, 18 k-points, bands at 5 k-points, spin-polarised): 7.4 to 13 min each on 32 vCPUs (Intel Xeon).", "PBEsol+U single point, 2 runs (32 atoms, 9 k-points, spin-polarised): 52 to 93 s each on 4 vCPUs (Intel Xeon).", "PBEsol+U search for the lowest filling of the orbitals (32 atoms, 9 k-points, spin-polarised, light settings): 40 s on 4 vCPUs (Intel Xeon).", "r²SCAN single point with independent-particle optics, 2 runs (32 atoms, 64 k-points, spin-polarised): 1.9 min (1 k-point for the optics, 92 empty bands) and 34 min (167 empty bands, k·p interpolation between the k-points) on 16 vCPUs (Intel Xeon).", "Together these used 21 vCPU-hours."]}}